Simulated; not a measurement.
{"formula": "Rb2NpS3", "space_group": "C2/m", "property": "magnetic ordering temperature, exchange couplings and magnons", "method": {"name": "r²SCAN linear response, with a classical Monte Carlo", "program": "The DFT code and UppASD 6.0.2", "known_error": "Our tests had too few crystals with such spins to give its error."}, "notes": ["These values belong to the calculated collinear order, which may well not be the real one, and another order would have others.", "The spins are turned slightly, with all the electrons free to relax, and the energy is mapped on E = −Σ J e·e over pairs of unit vectors, so a positive J favours parallel spins.", "The response is on a k-mesh of 32 points, with 252 empty bands and a smearing of 0.05 eV.", "The Curie–Weiss temperature is much rougher than an ordering temperature, and can have the wrong sign where couplings compete.", "With the same couplings, quantum spins S would have mean-field and Curie–Weiss temperatures (S + 1)/S times as large as these classical ones.", "The remaining notes are on the crystal's structure and ground state.", "A partly filled 5f shell has several states in r²SCAN, and a calculation can end in one that is up to 0.1 eV per atom above the lowest, with another gap and another ranking of the magnetic orders.", "The ground state's moments on neptunium are the spins alone, without the orbital moments that spin–orbit coupling brings. The real moments on neptunium, and their order, may be quite different, or they may vanish.", "r²SCAN puts the filled 5f levels of neptunium too high and the empty ones too low, so the real gap may be much wider than r²SCAN's.", "With spin–orbit coupling a gap in r²SCAN+rVV10 is usually too narrow, so it needn't be nearer the real one than the gap without.", "r²SCAN+rVV10 can choose the wrong magnetic order, or give one to a crystal that really has none."], "caution": "Some of these results are doubtful; see the notes after them.", "structure": {"cell": {"a": 7.353, "b": 12.687, "c": 7.98, "beta": 108.04}, "sites": [["Rb", "2a", 0, 0, 0], ["Rb", "2d", 0, 0.5, 0.5], ["Rb", "4g", 0, 0.3499, 0], ["Np", "4h", 0, 0.168, 0.5], ["S", "4i", 0.1838, 0, 0.6946], ["S", "8j", 0.2388, 0.1925, 0.2988]], "relaxed_in": "r²SCAN+rVV10", "starting_structure": "a calculated one from the Alexandria database"}, "values": {"neel_temperature_K": null}, "ground_state": {"method": "r²SCAN+rVV10", "program": "dft", "energy_above_hull_meV_per_atom": 0, "magnetic_order": "antiferromagnetic"}, "notes_on_the_results": {"notes": ["Because of the f moments of Np, none of the figures below is given as a value.", "In this calculation it is an insulator. Its spins are Np 2.99 μB, with what they induce around them. Spin–orbit coupling is left out, and the functional describes the f moments of Np badly, so what follows may be far from the truth.", "The chief couplings in meV, each with the first atom's number of such neighbours and how their spins lie: Np–Np +5.39 (2 at 4.22 Å, parallel), +3.83 (1 at 4.26 Å, opposed), +0.19 (4 at 7.33 Å, opposed).", "All of one atom's couplings add up to: Np +6.41 meV. In such a sum each counts as positive where it favours this order. The model fades them out between 7 and 14 Å, and each sum is of the faded ones, though the chief couplings are given whole. In the model, parallel spins lie 4.6 meV per spin below this order, with the structure held.", "Cooled in UppASD, the model ends in another collinear order, 4.6 meV per spin below this order. That gain is 59.1% of the cooled state's energy. In that state the Np–Np pairs at 4.26 Å that are opposed in this order have a mean cosine of +1.00, and the Np–Np pairs at 7.33 Å that are opposed in this order have a mean cosine of +1.00.", "In a classical Monte Carlo (UppASD) the cooled state orders at 24 K, against 61 K in mean field. That state isn't the collinear order that was calculated. Couplings from small turns may not hold so far from the calculated order, so they suggest only that turning some spins would lower it. In one direction its order has next to no stiffness, since its layers or chains are hardly coupled or since couplings cancel, and a lone layer or chain of such spins never quite orders. So the Monte Carlo's figure is only an estimate: the temperature at which the order spreads across the finite sample that was simulated, or across one of its layers. Whether and where the real crystal orders would depend on its anisotropy and on quantum fluctuations, which are left out. The Curie–Weiss temperature is +61 K for these classical spins.", "In our tests this response put near neighbours' couplings up to about 4 meV too far in favour of the order that it started from. With couplings as weak as these, that can decide whether the order is stable, and raise its temperature and its magnons' energies and speeds."]}, "run_times": {"this_property": ["r²SCAN single point (24 atoms, 24 k-points, spin-polarised, light settings): 2.1 min on 16 vCPUs (Intel Xeon).", "r²SCAN single point with exchange couplings (24 atoms, 32 k-points, spin-polarised): 5.5 min on 32 vCPUs (Intel Xeon).", "UppASD, classical Heisenberg Monte Carlo temperature scan with the model's ground state (4 spins and 120 couplings per cell, supercells of some thousands of spins): 68 s on 16 vCPUs (AMD EPYC).", "Together these used 3.8 vCPU-hours."]}}